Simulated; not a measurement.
{"formula": "MoCl3", "space_group": "C2/m", "property": "magnetocrystalline anisotropy and orbital moments", "method": {"name": "r²SCAN with spin–orbit coupling, in the projected form, by second variation", "program": "dft", "known_error": "On insulators with first-row d³ or high-spin d⁵ ions in our tests, it missed the measured anisotropy by up to 0.35 meV per magnetic atom. On eight of those in the DFT code, second variation missed by up to 0.13 meV, which was half of that crystal's measured value, and gave the wrong sign for one with a tiny anisotropy. r²SCAN has no unique form for spins that can tilt. On 60 random magnets with small cells, in the DFT code but with older PAW data and coarser k-meshes, the spin–orbit part in its multicollinear form, which we trust less, differed from the projected form's by a median of 21%, and had the other sign for 6. In the projected form, second variation came within 10% of self-consistent runs for 56 of the 58 of those that had both."}, "notes": ["These values belong to the calculated collinear order, which may well not be the real one, and another order would have others.", "Spin–orbit coupling is added to the collinear state by second variation. In r²SCAN the spin moments within atomic spheres are Mo ±2.02 μB. This calculation leaves out the U, so its moments and gap differ from the ground state's. Without spin–orbit coupling, and on a rough k-mesh, the gap is about 2.5 eV.", "With 4d and 5d ions we have set three insulators against measurements, whose sizes are uncertain by a factor of two or three. For SrRu₂O₆ and NaOsO₃ r²SCAN gave the measured easy axis, but a smaller size, by up to about five times, or fifteen with canting left out. For (NH₄)₂ReF₆, with rubidium standing in for its ammonium, it gave about twice the size that a powder's susceptibility suggests, and the other sign.", "The anisotropy is for 0 K, and includes the dipolar energy. We haven't tested the orbital moments against measurements.", "The remaining notes are on the crystal's structure and ground state.", "r²SCAN+U+rVV10 can choose the wrong magnetic order, or give one to a crystal that really has none."], "caution": "The crystal's structure or ground state is in some doubt; see the notes after the results.", "values": {"anisotropy_constant_MJ_per_m3": 0.19, "anisotropy_energy_meV_per_magnetic_atom": 0.12, "easy_axis": "[103]", "direction_is_clear_of_the_known_error": false, "orbital_moments_μB": {"spins along [103]": {"Mo": -0.052}, "spins along [1 0 −0.01]": {"Mo": -0.048}}}, "structure": {"cell": {"a": 6.196, "b": 10.726, "c": 6.207, "beta": 109.05}, "sites": [["Mo", "4g", 0, 0.1664, 0], ["Cl", "4i", 0.2338, 0, 0.2421], ["Cl", "8j", 0.2503, 0.328, 0.2399]], "relaxed_in": "r²SCAN+U+rVV10 (U = 2.7 eV on Mo)", "starting_structure": "a calculated one from the Materials Project"}, "ground_state": {"method": "r²SCAN+U+rVV10", "program": "dft", "energy_above_hull_meV_per_atom": 0, "magnetic_order": "antiferromagnetic"}, "notes_on_the_results": {"notes": ["In the calculated order, spins are opposed in all of the Mo–Mo pairs at 3.58 Å. The real crystal's pattern can be another.", "The easiest direction comes out as [103]. Spins along [1 0 −0.01] cost 0.118 meV per magnetic atom more, and along b, the hardest, 0.118. The barrier between the first two is K = 0.194 MJ/m³, to within about 0.044 from the k-points and their smearing. In our tests on insulators semilocal functionals have missed by as much as this K, so which direction is easiest is in some doubt.", "In meV per magnetic atom, the energy along [1 0 −0.01] less that along [103] is made of +0.105 from spin–orbit coupling in second variation and +0.013 from the dipolar fields between the atoms (without a sample's shape). Half the change in each element's spin–orbit energy is Mo +0.097, Cl +0.010. That splits what two elements cause together equally between them, and would add up to the first part if second order were exact.", "Orbital moments are means over a site's atoms, projected on orthogonalised (Löwdin) atomic orbitals, in second variation, and positive where parallel to the atom's spin.", "The dipolar part is summed over the spin density of the run without spin–orbit coupling. It leaves out each atom's field on itself, taking an atom to be all the points that lie nearest to it.", "In its projected form, r²SCAN sees the spin density only along the direction that is being tested, so a tilt of the spins away from that direction has no exchange field.", "The finest k-mesh has 480 points, with a smearing of 0.05 eV. The directions are compared by their free energies at that smearing. The PAW data and the cutoff, of 495 eV, are the defaults of the DFT code.", "The remaining notes are on the crystal's structure and ground state.", "A U works against bonds between atoms of Mo or W, and favours moments in their place. In this crystal, atoms of Mo or W have moments, and their polyhedra share edges or faces. Not all such neighbours really bond. But if these do, their moments, their couplings and the gap may be false, and a form with shorter bonds may be more stable.", "The gap in r²SCAN+U+rVV10 may be too narrow, but a U on Mo or W can also open a gap in a crystal that is really a metal."]}, "run_times": {"this_property": ["r²SCAN single point (8 atoms, 60 k-points, spin-polarised): 36 s on 4 vCPUs (Intel Xeon).", "NumPy and SciPy, dipolar sum over the spin density: 10 s on 4 vCPUs (Intel Xeon).", "r²SCAN single point with force-theorem magnetic anisotropy, continued from the converged state (8 atoms, 60 k-points, 480-point k-mesh for the non-self-consistent bands, spin-polarised): 4.5 min on 4 vCPUs (Intel Xeon).", "Together these used 21 vCPU-minutes."]}}